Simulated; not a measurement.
{"title": "Si in place of Ge, by its depth in Cl-covered Ge(110)", "sort": "surface segregation", "process": "epitaxy on Ge from the vapour, or its doping, pretreatment or contamination", "equation": "Si (deep) + Ge (shallow) → Si (shallow) + Ge (deep)", "surface": "Cl-covered Ge(110): unreconstructed. Each dangling bond bears Cl. That layer is crowded, so taking an atom from it also relieves strain.", "series": [{"series": "surface segregation, as the face changes (dopant: Si; crystal: Ge; cover: Cl)", "what_changes": "the face", "here": "(110)"}, {"series": "surface segregation, as the cover changes (dopant: Si; crystal: Ge; face: (110))", "what_changes": "the cover", "here": "Cl"}, {"series": "surface segregation, as the dopant changes (crystal: Ge; face: (110); cover: Cl)", "what_changes": "the dopant", "here": "Si"}], "method": {"slab": "The slab has 9 atomic layers, and was built at the bulk's r²SCAN+rVV10 lattice constants. Its lowest layer is held, as is the underside's ending of H. The top's reconstruction and cover were chosen, and weren't tested against others. The dopant was relaxed from the lattice's sites. No other form, such as an interstitial, was searched for. For this record DFT relaxed all but the 24 held atoms of the slab's 132 (Ge₁₀₇SiH₁₂Cl₁₂), in a periodic cell of 12.00 by 11.31 Å at 90° (1.36 nm²) that is 32.5 Å high.", "dft": "Plane-wave PAW DFT in our DFT code, with a cutoff of 510 eV (around which the plane waves fade out), a 2×2 mesh of k-points shifted from Γ by 0.5 and 0.5 of a step, Gaussian smearing of 0.02 eV and a dipole correction. Structures were converged on r²SCAN+rVV10's own forces, to 0.03 eV/Å unless a doubt says otherwise, by our optimiser, in which a learned potential only chooses the next point. Each energy is then a single point with a search for lower electronic states, magnetic ones included. The values in HSE06-D3(BJ), rev-vdW-DF2, RPBE and ωB97M-V are such single points on r²SCAN+rVV10's structures, and not those methods' own minima or saddles. RPBE has no dispersion term, so can put a state that dispersion binds, as it does a large adsorbed molecule, far too high.", "search": "Each slab was relaxed by DFT from the built lattice, with no search for rebuilt forms, so a lower form may exist."}, "known_errors": ["This sort of step missed our check against measurements. Against 6 measured segregation enthalpies on Si(001) and Ge(001), r²SCAN+rVV10 was off by 0.29 eV on average (53% of their mean size), and too low in 4. On the same structures the error was 0.30 eV (53%) in HSE06-D3(BJ), 0.26 eV (47%) in rev-vdW-DF2, 0.28 eV (51%) in RPBE. Of 9 differences over 0.3 eV between those cases, r²SCAN+rVV10 had the right sign in 8, and was off by 0.39 eV (72%) on average. The references are all one laboratory's, from growth that may not have reached equilibrium, and no compound was checked.", "On our structures, mostly of non-metals, VASP's single points repeated 133 of r²SCAN+rVV10's barriers to 0.008 eV on average (1% of their mean size), and 159 reaction energies to 0.012 eV (1%). A finer k-mesh moved such values by under 0.01 eV on average (under 1%), and by 0.17 eV at most.", "Segregation energies can depend more on the k-mesh than that average, where the dopant gives a carrier. A dopant can also give its carrier to the surface's own states, and its energy then needn't have levelled off by the deep reference's layer.", "Energies are electronic ones, extrapolated to no smearing, with no zero-point, thermal or entropy terms and no spin–orbit coupling. They hold for this slab and coverage, and the slab's size wasn't varied for this case."], "values": [{"quantity": "segregation energy to the top atomic layer", "definition": "The neutral slab's energy with the Si atom there, less that with it in the sixth atomic layer, so it's negative where the shallower site is favoured. There is one Si atom to 136 Å² of the face, so neither state is the dilute bulk's. In a covered site the Si atom starts bonded to that site's Cl.", "eV": {"r²SCAN+rVV10": -0.44, "HSE06-D3(BJ)": -0.44, "rev-vdW-DF2": -0.42, "RPBE": -0.4, "ωB97M-V": -0.48}, "agreement": "The slab's 4 methods with dispersion agree on the sign, and span 0.06 eV, or 14% of r²SCAN+rVV10's value. RPBE, without dispersion, has the same sign as r²SCAN+rVV10."}, {"quantity": "segregation energy to the second atomic layer", "definition": "As for the value before, at this site.", "eV": {"r²SCAN+rVV10": -0.09, "HSE06-D3(BJ)": -0.01, "rev-vdW-DF2": -0.16, "RPBE": -0.07, "ωB97M-V": -0.07}, "agreement": "The slab's 4 methods with dispersion agree on the sign, and span 0.15 eV. RPBE, without dispersion, has the same sign as r²SCAN+rVV10."}, {"quantity": "segregation energy to the third atomic layer", "definition": "As for the value before, at this site.", "eV": {"r²SCAN+rVV10": -0.01, "HSE06-D3(BJ)": -0.01, "rev-vdW-DF2": 0.0, "RPBE": 0.0, "ωB97M-V": -0.01}, "agreement": "The slab's 4 methods with dispersion span 0.01 eV."}, {"quantity": "segregation energy to the fourth atomic layer", "definition": "As for the value before, at this site.", "eV": {"r²SCAN+rVV10": 0.0, "HSE06-D3(BJ)": 0.0, "rev-vdW-DF2": 0.0, "RPBE": 0.0, "ωB97M-V": 0.0}, "agreement": "The slab's 4 methods with dispersion span 0.00 eV."}], "states": {"about": "All of these are r²SCAN+rVV10's, unless a key names another method. An atom's number is its place in the cell, and a bonded neighbour is any atom within about 1.3 times the sum of the covalent radii, which at a saddle can be a mere contact. Bader's charges are left out where their basins were doubtful, and on a slab with covalent bonds between like atoms, where their signs can mislead. Löwdin's are on another scale, and are too positive by the electrons that their orbitals miss, as their mean shows. A slab's gap and edges are those of the whole thin slab at its k-points, surface states and underside included, so they aren't the material's own. Those points omit Γ, so they can overstate even the slab's gap, and serve only to compare states. The dipole is the whole cell's, and is positive where its positive end is on top.", "each": [{"state": "Si in the top atomic layer", "formula": "Ge₁₀₇SiH₁₂Cl₁₂", "forms_relaxed_by_dft": 1, "bonded_neighbours_Å": {"Si8": "Cl131 2.03, Ge5 2.37, Ge4 2.37, Ge20 2.38"}, "loewdin_charges_e": {"Si8": 0.43, "mean of all atoms": 0.03}, "gap_eV": {"r²SCAN+rVV10": 1.38, "HSE06-D3(BJ)": 1.75}, "band_edges_from_the_vacuum_eV": {"r²SCAN+rVV10": {"highest_filled": -6.43, "lowest_empty": -5.05}, "HSE06-D3(BJ)": {"highest_filled": -6.67, "lowest_empty": -4.92}}, "dipole_e_Å": -1.34, "positions_Å": "Ge4 2.04 4.32 23.11; Ge5 5.95 4.32 23.11; Si8 4.00 5.65 23.14; Ge20 4.00 7.06 21.22; Cl131 4.00 6.52 24.97"}, {"state": "Si in the second atomic layer", "formula": "Ge₁₀₇SiH₁₂Cl₁₂", "forms_relaxed_by_dft": 1, "bonded_neighbours_Å": {"Si20": "Ge8 2.36, Ge32 2.38, Ge23 2.40, Ge22 2.40"}, "loewdin_charges_e": {"Si20": 0.11, "mean of all atoms": 0.03}, "gap_eV": {"r²SCAN+rVV10": 1.34, "HSE06-D3(BJ)": 1.71}, "band_edges_from_the_vacuum_eV": {"r²SCAN+rVV10": {"highest_filled": -6.49, "lowest_empty": -5.15}, "HSE06-D3(BJ)": {"highest_filled": -6.72, "lowest_empty": -5.01}}, "dipole_e_Å": -1.39, "positions_Å": "Ge8 4.00 5.68 23.00; Si20 4.00 7.10 21.11; Ge22 2.03 8.45 21.27; Ge23 5.97 8.45 21.27; Ge32 4.00 5.68 19.20"}, {"state": "Si in the third atomic layer", "formula": "Ge₁₀₇SiH₁₂Cl₁₂", "forms_relaxed_by_dft": 1, "bonded_neighbours_Å": {"Si32": "Ge20 2.40, Ge44 2.41, Ge29 2.41, Ge28 2.41"}, "loewdin_charges_e": {"Si32": 0.13, "mean of all atoms": 0.03}, "gap_eV": {"r²SCAN+rVV10": 1.38, "HSE06-D3(BJ)": 1.75}, "band_edges_from_the_vacuum_eV": {"r²SCAN+rVV10": {"highest_filled": -6.48, "lowest_empty": -5.09}, "HSE06-D3(BJ)": {"highest_filled": -6.72, "lowest_empty": -4.96}}, "dipole_e_Å": -1.38, "positions_Å": "Ge20 4.00 7.07 21.15; Ge28 2.03 4.27 19.22; Ge29 5.97 4.27 19.22; Si32 4.00 5.65 19.21; Ge44 4.00 7.05 17.25"}, {"state": "Si in the fourth atomic layer", "formula": "Ge₁₀₇SiH₁₂Cl₁₂", "forms_relaxed_by_dft": 1, "bonded_neighbours_Å": {"Si44": "Ge32 2.41, Ge56 2.41, Ge46 2.41, Ge47 2.41"}, "loewdin_charges_e": {"Si44": 0.14, "mean of all atoms": 0.03}, "gap_eV": {"r²SCAN+rVV10": 1.38, "HSE06-D3(BJ)": 1.75}, "band_edges_from_the_vacuum_eV": {"r²SCAN+rVV10": {"highest_filled": -6.48, "lowest_empty": -5.1}, "HSE06-D3(BJ)": {"highest_filled": -6.72, "lowest_empty": -4.97}}, "dipole_e_Å": -1.38, "positions_Å": "Ge32 4.00 5.68 19.18; Si44 4.00 7.07 17.22; Ge46 2.03 8.46 17.22; Ge47 5.97 8.46 17.22; Ge56 4.00 5.68 15.25"}, {"state": "Si in the sixth atomic layer", "formula": "Ge₁₀₇SiH₁₂Cl₁₂", "forms_relaxed_by_dft": 1, "bonded_neighbours_Å": {"Si68": "Ge56 2.41, Ge80 2.41, Ge70 2.41, Ge71 2.41"}, "loewdin_charges_e": {"Si68": 0.14, "mean of all atoms": 0.03}, "gap_eV": {"r²SCAN+rVV10": 1.38, "HSE06-D3(BJ)": 1.75}, "band_edges_from_the_vacuum_eV": {"r²SCAN+rVV10": {"highest_filled": -6.48, "lowest_empty": -5.1}, "HSE06-D3(BJ)": {"highest_filled": -6.72, "lowest_empty": -4.97}}, "dipole_e_Å": -1.38, "positions_Å": "Ge56 4.00 5.68 15.19; Si68 4.00 7.07 13.22; Ge70 2.03 8.46 13.22; Ge71 5.97 8.46 13.22; Ge80 4.00 5.68 11.26"}]}, "run_times": ["r²SCAN+rVV10 relaxation in our DFT code, with the learned potential PET-MAD choosing the steps, 5 runs (132 atoms): 380 to 977 s each on 16 vCPUs (AMD EPYC, Intel Xeon).", "r²SCAN+rVV10 single point in our DFT code, with a search for lower electronic states, 5 runs (132 atoms): 284 to 622 s each on 16 vCPUs (AMD EPYC, Intel Xeon).", "rev-vdW-DF2 single point in our DFT code, with a search for lower electronic states, 5 runs (132 atoms): 303 to 676 s each on 16 vCPUs (AMD EPYC, Intel Xeon, Intel Xeon 6975P-C).", "RPBE single point in our DFT code, with a search for lower electronic states, 5 runs (132 atoms): 200 to 374 s each on 16 vCPUs (AMD EPYC, Intel Xeon).", "HSE06-D3(BJ) single point in our DFT code, with a search for lower electronic states, 5 runs (132 atoms): 1,276 to 2,519 s each on 32 vCPUs (AMD EPYC, Intel Xeon).", "ωB97M-V single point in our DFT code, with a search for lower electronic states, 5 runs (132 atoms): 3,025 to 8,757 s each on 32 vCPUs (AMD EPYC, Intel Xeon)."]}